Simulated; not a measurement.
{"series": "A free film of a compound in the phase monoclinic (P2₁/c) with (-111) faces, 5 layers of cations thick, at its crystal's own lattice, with 2 × (H2O taken up) on each face of the cell", "what_changes": "the compound", "about": "These values are gathered from the members' own records, and the series may have further members that aren't given here. A pair of members is compared in the methods that have both. The methods disagree on it if two put it in opposite orders, each by more than any stated margin, and it's otherwise too close to tell if one is within that margin. Signs are counted likewise. A percentage is null where the mean size is within the margin. Agreement between methods doesn't show that they're right.", "quantities": [{"quantity": "the mean surface energy of its two faces, against free H2O at 0 K, in J/m²", "methods_and_checks": ["Single points, in VASP unless another code is named, on r²SCAN+rVV10 structures that the learned potential PET-MAD searched, at 0 K with static nuclei. One-shot HSE06 is HSE06's energy and levels on r²SCAN+rVV10's orbitals, without self-consistency. r²SCAN+rVV10's adsorption energies of water, with no vibrations, against 10 heats measured on oxides' powders: 39% off on average (our mark is 25%), and 10 are too large in size; the changes between them are 59% off (mark 50%), and 26 of 33 go the right way. This missed our marks. r²SCAN+rVV10's adsorption energies of water and ammonia, with no vibrations, against 6 from thermal desorption off single faces of TiO2 and MgO: 24% off on average (our mark is 25%), and 5 are too large in size; the changes between them are 40% off (mark 50%), and 6 of 6 go the right way. This met our marks. r²SCAN+rVV10's surface energies with water, against 7 measured on powders: 62% off on average (our mark is 25%), and 0 are too large in size; the changes between them are 92% off (mark 50%), and 13 of 17 go the right way. This missed our marks. A search with twice the effort, from another seed, found a lower form, by over 0.02 J/m², in 3 of 34 films with an ending or moved ions that keep their phase. The largest gain was 0.09 J/m², or 8% of their mean surface energy. The records give the forms so found, but a film with no such start may have missed as much."], "members": [{"member": "HfO2", "r²SCAN+rVV10": 0.352, "r²SCAN": 0.221, "PBEsol": 0.171, "LDA": 0.118, "one-shot HSE06": 0.226}, {"member": "ZrO2", "r²SCAN+rVV10": 0.323, "r²SCAN": 0.204, "PBEsol": 0.168, "LDA": 0.116, "one-shot HSE06": 0.22}, {"member": "Hf0.5Zr0.5O2", "r²SCAN+rVV10": 0.336, "r²SCAN": 0.211, "PBEsol": 0.169, "LDA": 0.115, "one-shot HSE06": 0.222}], "agreement": {"margin": 0.02, "all methods": {"on_each_member's_sign": {"agree": 3, "disagree": 0}, "on_each_pair's_order": {"agree": 0, "disagree": 0, "too_close_to_tell": 3}}, "r²SCAN against r²SCAN+rVV10": {"on_each_member's_sign": {"agree": 3, "disagree": 0}, "on_each_pair's_order": {"agree": 0, "disagree": 0, "too_close_to_tell": 3}, "mean_difference": -0.125, "mean_absolute_difference_as_percent_of_the_mean_size": 37.1, "mean_absolute_difference_in_changes_between_members_as_percent_of_their_mean_size": null}, "PBEsol against r²SCAN+rVV10": {"on_each_member's_sign": {"agree": 3, "disagree": 0}, "on_each_pair's_order": {"agree": 0, "disagree": 0, "too_close_to_tell": 3}, "mean_difference": -0.168, "mean_absolute_difference_as_percent_of_the_mean_size": 49.8, "mean_absolute_difference_in_changes_between_members_as_percent_of_their_mean_size": null}, "LDA against r²SCAN+rVV10": {"on_each_member's_sign": {"agree": 3, "disagree": 0}, "on_each_pair's_order": {"agree": 0, "disagree": 0, "too_close_to_tell": 3}, "mean_difference": -0.221, "mean_absolute_difference_as_percent_of_the_mean_size": 65.5, "mean_absolute_difference_in_changes_between_members_as_percent_of_their_mean_size": null}, "one-shot HSE06 against r²SCAN+rVV10": {"on_each_member's_sign": {"agree": 3, "disagree": 0}, "on_each_pair's_order": {"agree": 0, "disagree": 0, "too_close_to_tell": 3}, "mean_difference": -0.114, "mean_absolute_difference_as_percent_of_the_mean_size": 33.9, "mean_absolute_difference_in_changes_between_members_as_percent_of_their_mean_size": null}}}, {"quantity": "the film's energy over the compound's usual crystal, against free H2O at 0 K, in meV per cation", "methods_and_checks": ["Single points, in VASP unless another code is named, on r²SCAN+rVV10 structures that the learned potential PET-MAD searched, at 0 K with static nuclei. One-shot HSE06 is HSE06's energy and levels on r²SCAN+rVV10's orbitals, without self-consistency. r²SCAN+rVV10's adsorption energies of water, with no vibrations, against 10 heats measured on oxides' powders: 39% off on average (our mark is 25%), and 10 are too large in size; the changes between them are 59% off (mark 50%), and 26 of 33 go the right way. This missed our marks. r²SCAN+rVV10's adsorption energies of water and ammonia, with no vibrations, against 6 from thermal desorption off single faces of TiO2 and MgO: 24% off on average (our mark is 25%), and 5 are too large in size; the changes between them are 40% off (mark 50%), and 6 of 6 go the right way. This met our marks. r²SCAN+rVV10's surface energies with water, against 7 measured on powders: 62% off on average (our mark is 25%), and 0 are too large in size; the changes between them are 92% off (mark 50%), and 13 of 17 go the right way. This missed our marks. A search with twice the effort, from another seed, found a lower form, by over 0.02 J/m², in 3 of 34 films with an ending or moved ions that keep their phase. The largest gain was 0.09 J/m², or 8% of their mean surface energy. The records give the forms so found, but a film with no such start may have missed as much."], "members": [{"member": "HfO2", "r²SCAN+rVV10": 95.8, "r²SCAN": 60.1, "PBEsol": 46.5, "LDA": 32.0, "one-shot HSE06": 61.4}, {"member": "ZrO2", "r²SCAN+rVV10": 89.6, "r²SCAN": 56.6, "PBEsol": 46.6, "LDA": 32.1, "one-shot HSE06": 60.9}, {"member": "Hf0.5Zr0.5O2", "r²SCAN+rVV10": 92.3, "r²SCAN": 58.0, "PBEsol": 46.3, "LDA": 31.5, "one-shot HSE06": 60.8}], "agreement": {"margin": 3.0, "all methods": {"on_each_member's_sign": {"agree": 3, "disagree": 0}, "on_each_pair's_order": {"agree": 0, "disagree": 0, "too_close_to_tell": 3}}, "r²SCAN against r²SCAN+rVV10": {"on_each_member's_sign": {"agree": 3, "disagree": 0}, "on_each_pair's_order": {"agree": 1, "disagree": 0, "too_close_to_tell": 2}, "mean_difference": -34.3, "mean_absolute_difference_as_percent_of_the_mean_size": 37.1, "mean_absolute_difference_in_changes_between_members_as_percent_of_their_mean_size": 43.5}, "PBEsol against r²SCAN+rVV10": {"on_each_member's_sign": {"agree": 3, "disagree": 0}, "on_each_pair's_order": {"agree": 0, "disagree": 0, "too_close_to_tell": 3}, "mean_difference": -46.1, "mean_absolute_difference_as_percent_of_the_mean_size": 49.8, "mean_absolute_difference_in_changes_between_members_as_percent_of_their_mean_size": 101.6}, "LDA against r²SCAN+rVV10": {"on_each_member's_sign": {"agree": 3, "disagree": 0}, "on_each_pair's_order": {"agree": 0, "disagree": 0, "too_close_to_tell": 3}, "mean_difference": -60.7, "mean_absolute_difference_as_percent_of_the_mean_size": 65.6, "mean_absolute_difference_in_changes_between_members_as_percent_of_their_mean_size": 101.6}, "one-shot HSE06 against r²SCAN+rVV10": {"on_each_member's_sign": {"agree": 3, "disagree": 0}, "on_each_pair's_order": {"agree": 0, "disagree": 0, "too_close_to_tell": 3}, "mean_difference": -31.5, "mean_absolute_difference_as_percent_of_the_mean_size": 34.1, "mean_absolute_difference_in_changes_between_members_as_percent_of_their_mean_size": 91.9}}}, {"quantity": "the film's gap, in eV", "methods_and_checks": ["Single points, in VASP unless another code is named, on r²SCAN+rVV10 structures that the learned potential PET-MAD searched, at 0 K with static nuclei. One-shot HSE06 is HSE06's energy and levels on r²SCAN+rVV10's orbitals, without self-consistency. The crystals' ionisation energies in HSE06, one-shot or self-consistent, against 9 from photoemission on oxides and GaN: 7% off on average (our mark is 10%), and 3 are too large in size; the changes between them are 71% off (mark 50%), and 24 of 27 go the right way. This missed our marks. A search with twice the effort, from another seed, found a lower form, by over 0.02 J/m², in 3 of 34 films with an ending or moved ions that keep their phase. The largest gain was 0.09 J/m², or 8% of their mean surface energy. The records give the forms so found, but a film with no such start may have missed as much. With hydrogen on the faces, the levels depend on which of several nearly tied arrangements is lowest. In 33 of our first 94 watered films with several forms, those within 0.1 eV of each other differed by over 0.5 eV in the vacuum's step, and by up to 1.9 eV, or 30% of an ionisation energy. One-shot gaps are wider than self-consistent ones by 10% in TiO2, 32% in CeO2, and within 5% of them in our other compounds that had both."], "members": [{"member": "HfO2", "r²SCAN+rVV10": 4.64, "one-shot HSE06": 5.84}, {"member": "ZrO2", "r²SCAN+rVV10": 4.23, "one-shot HSE06": 5.4}, {"member": "Hf0.5Zr0.5O2", "r²SCAN+rVV10": 4.34, "one-shot HSE06": 5.53}], "agreement": {"margin": 0.05, "one-shot HSE06 against r²SCAN+rVV10": {"on_each_member's_sign": {"agree": 3, "disagree": 0}, "on_each_pair's_order": {"agree": 3, "disagree": 0}, "mean_difference": 1.19, "mean_absolute_difference_as_percent_of_the_mean_size": 26.9, "mean_absolute_difference_in_changes_between_members_as_percent_of_their_mean_size": 7.3}}}, {"quantity": "the crystal's ionisation energy through the film's faces, as their mean, in eV", "methods_and_checks": ["Single points, in VASP unless another code is named, on r²SCAN+rVV10 structures that the learned potential PET-MAD searched, at 0 K with static nuclei. One-shot HSE06 is HSE06's energy and levels on r²SCAN+rVV10's orbitals, without self-consistency. The crystals' ionisation energies in HSE06, one-shot or self-consistent, against 9 from photoemission on oxides and GaN: 7% off on average (our mark is 10%), and 3 are too large in size; the changes between them are 71% off (mark 50%), and 24 of 27 go the right way. This missed our marks. A search with twice the effort, from another seed, found a lower form, by over 0.02 J/m², in 3 of 34 films with an ending or moved ions that keep their phase. The largest gain was 0.09 J/m², or 8% of their mean surface energy. The records give the forms so found, but a film with no such start may have missed as much. With hydrogen on the faces, the levels depend on which of several nearly tied arrangements is lowest. In 33 of our first 94 watered films with several forms, those within 0.1 eV of each other differed by over 0.5 eV in the vacuum's step, and by up to 1.9 eV, or 30% of an ionisation energy. One-shot gaps are wider than self-consistent ones by 10% in TiO2, 32% in CeO2, and within 5% of them in our other compounds that had both."], "members": [{"member": "HfO2", "r²SCAN+rVV10": 6.54, "one-shot HSE06": 7.28}, {"member": "ZrO2", "r²SCAN+rVV10": 6.62, "one-shot HSE06": 7.35}, {"member": "Hf0.5Zr0.5O2", "r²SCAN+rVV10": 6.57, "one-shot HSE06": 7.3}], "agreement": {"margin": 0.05, "one-shot HSE06 against r²SCAN+rVV10": {"on_each_member's_sign": {"agree": 3, "disagree": 0}, "on_each_pair's_order": {"agree": 1, "disagree": 0, "too_close_to_tell": 2}, "mean_difference": 0.733, "mean_absolute_difference_as_percent_of_the_mean_size": 11.2, "mean_absolute_difference_in_changes_between_members_as_percent_of_their_mean_size": 12.5}}}, {"quantity": "the energy of the change from the bare film, against free H2O at 0 K, in eV for each (H2O taken up)", "methods_and_checks": ["Single points, in VASP unless another code is named, on r²SCAN+rVV10 structures that the learned potential PET-MAD searched, at 0 K with static nuclei. One-shot HSE06 is HSE06's energy and levels on r²SCAN+rVV10's orbitals, without self-consistency. r²SCAN+rVV10's adsorption energies of water, with no vibrations, against 10 heats measured on oxides' powders: 39% off on average (our mark is 25%), and 10 are too large in size; the changes between them are 59% off (mark 50%), and 26 of 33 go the right way. This missed our marks. r²SCAN+rVV10's adsorption energies of water and ammonia, with no vibrations, against 6 from thermal desorption off single faces of TiO2 and MgO: 24% off on average (our mark is 25%), and 5 are too large in size; the changes between them are 40% off (mark 50%), and 6 of 6 go the right way. This met our marks. r²SCAN+rVV10's surface energies with water, against 7 measured on powders: 62% off on average (our mark is 25%), and 0 are too large in size; the changes between them are 92% off (mark 50%), and 13 of 17 go the right way. This missed our marks. A search with twice the effort, from another seed, found a lower form, by over 0.02 J/m², in 3 of 34 films with an ending or moved ions that keep their phase. The largest gain was 0.09 J/m², or 8% of their mean surface energy. The records give the forms so found, but a film with no such start may have missed as much."], "members": [{"member": "HfO2", "r²SCAN+rVV10": -1.567, "r²SCAN": -1.416, "PBEsol": -1.37, "LDA": -1.739, "one-shot HSE06": -1.229}, {"member": "ZrO2", "r²SCAN+rVV10": -1.439, "r²SCAN": -1.296, "PBEsol": -1.266, "LDA": -1.631, "one-shot HSE06": -1.141}, {"member": "Hf0.5Zr0.5O2", "r²SCAN+rVV10": -1.499, "r²SCAN": -1.351, "PBEsol": -1.315, "LDA": -1.683, "one-shot HSE06": -1.181}], "agreement": {"margin": 0.03, "all methods": {"on_each_member's_sign": {"agree": 3, "disagree": 0}, "on_each_pair's_order": {"agree": 3, "disagree": 0}}, "r²SCAN against r²SCAN+rVV10": {"on_each_member's_sign": {"agree": 3, "disagree": 0}, "on_each_pair's_order": {"agree": 3, "disagree": 0}, "mean_difference": 0.147, "mean_absolute_difference_as_percent_of_the_mean_size": 9.8, "mean_absolute_difference_in_changes_between_members_as_percent_of_their_mean_size": 6.3}, "PBEsol against r²SCAN+rVV10": {"on_each_member's_sign": {"agree": 3, "disagree": 0}, "on_each_pair's_order": {"agree": 3, "disagree": 0}, "mean_difference": 0.185, "mean_absolute_difference_as_percent_of_the_mean_size": 12.3, "mean_absolute_difference_in_changes_between_members_as_percent_of_their_mean_size": 18.7}, "LDA against r²SCAN+rVV10": {"on_each_member's_sign": {"agree": 3, "disagree": 0}, "on_each_pair's_order": {"agree": 3, "disagree": 0}, "mean_difference": -0.183, "mean_absolute_difference_as_percent_of_the_mean_size": 12.2, "mean_absolute_difference_in_changes_between_members_as_percent_of_their_mean_size": 15.6}, "one-shot HSE06 against r²SCAN+rVV10": {"on_each_member's_sign": {"agree": 3, "disagree": 0}, "on_each_pair's_order": {"agree": 3, "disagree": 0}, "mean_difference": 0.318, "mean_absolute_difference_as_percent_of_the_mean_size": 21.2, "mean_absolute_difference_in_changes_between_members_as_percent_of_their_mean_size": 31.2}}}, {"quantity": "the mean surface stress, in N/m", "methods_and_checks": ["Single points, in VASP unless another code is named, on r²SCAN+rVV10 structures that the learned potential PET-MAD searched, at 0 K with static nuclei. One-shot HSE06 is HSE06's energy and levels on r²SCAN+rVV10's orbitals, without self-consistency. It hasn't been checked against measurements. A search with twice the effort, from another seed, found a lower form, by over 0.02 J/m², in 3 of 34 films with an ending or moved ions that keep their phase. The largest gain was 0.09 J/m², or 8% of their mean surface energy. The records give the forms so found, but a film with no such start may have missed as much."], "members": [{"member": "HfO2", "r²SCAN+rVV10": 2.11}, {"member": "ZrO2", "r²SCAN+rVV10": 1.93}, {"member": "Hf0.5Zr0.5O2", "r²SCAN+rVV10": 1.97}]}]}